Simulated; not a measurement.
{"formula": "RbNiTc2O8", "space_group": "C2/m", "property": "relaxed structure and formation energy", "method": {"name": "r²SCAN+U (U = 2.4 eV on Ni)", "program": "dft", "known_error": "On oxides and halides with a U in our tests, it missed measured formation enthalpies by 0.03 eV per atom and volumes by 1% on average. Its competing phases and elements may have used any of our builds. Put on one zero, their energies agreed within 0.13 meV per atom in nine of ten, but about one magnetic run in fifty ended in another state."}, "notes": ["A learned potential took the relaxation's first steps, and DFT finished it. No distortion of lower symmetry was looked for, except any that an order of spins or orbitals brings, so the crystal may be unstable against one.", "The hull is built from a list of measured and predicted phases of these elements, in the same method. Most of those were relaxed by a learned potential and then loosely by DFT, which in a few left the potential's cell as it was.", "The energies of the metals with a U, and of O₂, F₂ and Cl₂, each have a shift that is fitted to measured formation enthalpies.", "The density takes Tc's mass number as 98.", "The states at the Fermi level are averaged over about 0.1 eV.", "A label such as O1 counts that element's sites, in the structure's order.", "The formation energy is relative to bcc Rb, Ni's fitted energy, hcp Tc and O₂'s fitted energy.", "Our list of phases has no other structure of this formula, so none was compared.", "Technetium has no stable isotope, so this crystal is radioactive.", "r²SCAN+U can choose the wrong magnetic order, or give one to a crystal that really has none."], "caution": "Some of these results are doubtful; see the notes after them.", "values": {"formation_energy_eV_per_atom": -1.672, "energy_above_hull_meV_per_atom": 60, "band_gap_eV": 0.0, "states_at_fermi_level_per_eV_per_atom": 0.27, "unenhanced_sommerfeld_coefficient_mJ_per_K2_per_mol_of_atoms": 0.64, "density_g_per_cm3": 3.84, "volume_Å3_per_atom": 16.86, "magnetic_order": "ferromagnetic", "kind_of_order_is_decided_in_this_method": false, "net_moment_μB_per_formula_unit": 1.0, "dimensions_of_bonding": 3, "is_polar": false, "nearest_neighbours_Å": {"Tc–O": 1.72, "Ni–O": 2.0, "Rb–O": 2.95}, "neighbours": {"Rb": "10 O (4 at 2.95, 2 at 3.02 and 4 at 3.34 Å)", "Ni": "6 O (2 at 2.00 and 4 at 2.05 Å) [NiO₆ octahedron]", "Tc": "4 O (1 at 1.72, 1 at 1.73 and 2 at 1.75 Å) [TcO₄ tetrahedron]", "O1": "1 Tc at 1.73 Å and 1 Ni at 2.00 Å (Tc–O–Ni 144°)", "O2": "1 Tc at 1.72 Å and 3 Rb (1 at 3.02 and 2 at 3.34 Å)", "O3": "1 Tc at 1.75 Å, 1 Ni at 2.05 Å (Tc–O–Ni 135°) and 1 Rb at 2.95 Å"}, "shortest_distances_of_other_pairs_Å": {"Ni–Tc": 3.51, "Rb–Tc": 3.81}, "lowest_mixture_of_other_formulas": [{"formula": "RbTcO4", "space_group": "I4_1/a", "share_of_atoms": 0.5, "formation_energy_eV_per_atom": -1.946, "structure_is_from": "the Materials Project"}, {"formula": "NiTc2O8", "space_group": "P-3", "share_of_atoms": 0.306, "formation_energy_eV_per_atom": -1.555, "structure_is_by_analogy": true}, {"formula": "NiO", "space_group": "Fm-3m", "share_of_atoms": 0.111, "formation_energy_eV_per_atom": -1.234, "structure_is_from": "the Materials Project"}, {"formula": "TcO2", "space_group": "P2_1/c", "share_of_atoms": 0.083, "formation_energy_eV_per_atom": -1.766, "structure_is_from": "the Materials Project"}], "energy_above_that_mixture_meV_per_atom": 60}, "structure": {"cell": {"a": 8.812, "b": 5.707, "c": 8.107, "beta": 96.89}, "sites": [["Rb", "2a", 0, 0, 0], ["Ni", "2c", 0, 0, 0.5], ["Tc", "4i", 0.3814, 0, 0.701], ["O", "4i", 0.2279, 0, 0.5456], ["O", "4i", 0.3164, 0, 0.8923], ["O", "8j", 0.0077, 0.2496, 0.3195]], "relaxed_in": "r²SCAN+U (U = 2.4 eV on Ni)", "before_relaxation": {"source": "a calculated one from the Alexandria database", "space_group": "C2/m", "cell": {"a": 9.079, "b": 5.792, "c": 8.24, "beta": 95.36}, "sites": [["Rb", "2a", 0, 0, 0], ["Ni", "2c", 0, 0, 0.5], ["Tc", "4i", 0.3739, 0, 0.7025], ["O", "4i", 0.2226, 0, 0.5531], ["O", "4i", 0.3126, 0, 0.8971], ["O", "8j", 0.0178, 0.249, 0.321]]}}, "notes_on_the_results": {"notes": ["Through its 6 O, Ni shares corners with 6 Tc. Through its 4 O, Tc shares corners with 3 Ni. That count leaves out Rb.", "The magnetic order is undecided, since the lowest states are too close to rank with confidence.", "Occupations of the d shells' natural orbitals, out of 1 for each spin, with U = 2.4 eV on Ni: Ni, majority 0.99 × 3, 0.98 × 2 and minority 0.99 × 3, 0.19, 0.16.", "The electrons with a U may settle in several states, and this is the lowest that a search found in this cell.", "Its Fermi level lies about 0.3 eV above a gap of about 2.5 eV, with 1 electron between them for every 12 atoms.", "The crystal comes out as a metal with its U, which suits insulators: a U favours moments, and an order of charges or orbitals that would open a gap can be missed."]}, "run_times": {"relaxation_and_ground_state": ["The learned potential PET-OMat, first guess at the structure, which DFT may not use (12 atoms): 9 s on 4 vCPUs (AMD EPYC).", "r²SCAN+U single point, 11 runs (12 atoms): from 6 s (96 k-points, light settings) to 23 s (96 k-points, spin-polarised, light settings) on 4 vCPUs, summing to 2.8 min.", "r²SCAN+U single point, 18 runs (spin-polarised): from 5 s (12 atoms, 128 k-points, light settings) to 2.9 min (48 atoms, 144 k-points) on 16 vCPUs, summing to 9.1 min.", "r²SCAN+U search for the lowest filling of the orbitals, 2 runs (12 atoms, spin-polarised, light settings): 16 s (18 k-points) and 54 s (16 k-points) on 4 vCPUs (Intel Xeon).", "r²SCAN+U relaxation, 2 runs (spin-polarised): 18 s (12 atoms, 192 k-points, 7 steps) and 4.0 min (48 atoms, 56 k-points, 10 steps) on 16 vCPUs.", "r²SCAN+U single point with band energies, 2 runs (12 atoms, 576 k-points, spin-polarised): 15 s (bands at 26 k-points) and 20 s (bands at 282 k-points) on 16 vCPUs (AMD EPYC).", "Together these used 4.0 vCPU-hours."]}}